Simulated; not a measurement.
{"formula": "Y3ZnGa3Ge2", "space_group": "P-62m", "property": "Bader charges", "method": {"name": "r²SCAN, with Bader's analysis of the density", "program": "our DFT code", "known_error": "In our tests on over 100 crystals, our DFT code's and VASP's mean charges of an element differed by 0.01 e in the median, and by about 0.3 e at most, in perchlorates, where our DFT code's match a calculation with all the electrons."}, "notes": ["A Bader charge is not an oxidation state: in a salt it's usually smaller, and in an alloy it also counts how the atoms share the space.", "Our own script averages the atoms' charges, and gives any maximum of the density on a bond between two like atoms of a non-metal or metalloid to those atoms.", "Electrons between the atoms, as in an electride, count as an atom's unless the density has a maximum there."], "values": {"mean_charges_e": {"Y": 1.57, "Zn": -0.45, "Ga": -0.42, "Ge": -1.5}, "mean_basin_volumes_Å3": {"Y": 16.2, "Zn": 17.1, "Ga": 20.5, "Ge": 26.3}}, "structure": {"cell": {"a": 7.097, "c": 4.122}, "sites": [["Y", "3f", 0.3979, 0, 0], ["Zn", "1a", 0, 0, 0], ["Ga", "3g", 0.7561, 0, 0.5], ["Ge", "2d", "1/3", "2/3", 0.5]], "relaxed_in": "r²SCAN", "starting_structure": "a calculated one from the Alexandria database"}, "ground_state": {"method": "r²SCAN", "program": "our DFT code", "energy_above_hull_meV_per_atom": 86, "magnetic_order": "none"}, "run_times": {"this_property": ["Our DFT code, r²SCAN single point with Bader charges (9 atoms, 588 k-points): 47 s on 4 vCPUs (AMD EPYC)."]}}